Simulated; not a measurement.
{"formula": "Nb5B2Sb", "space_group": "I4/mcm", "property": "orbital make-up of the electronic states", "method": {"name": "r²SCAN, with Löwdin's projections of the states", "program": "our DFT code", "known_error": "In our tests on 61 crystals, our DFT code and VASP agreed within 0.05 eV on a centre and 1 point on a share nine times in ten, but another choice of orbitals often changes a share by 10 to 60% of itself, and typically moves a centre by 0.1 eV, or by 0.3 for an early metal's d and 0.7 for a metal's p."}, "notes": ["Our DFT code projects the states on free atoms' orbitals, made orthogonal by Löwdin's method, and our own script averages over energy, so counts and shares are approximate.", "A shell's centre is the mean energy of the middle 80% of its filled states, over all its element's atoms, and its marks are the means around their 10% and 90% points. Its count includes its share of the bonds, so a formally empty shell has one too.", "Energies are from the Fermi level, and states are counted down to −17 eV. A shell may have gaps between its marks, so its centre is a mean and needn't be a level. Weight in a distant band can pull a mark far out, and the centre too.", "Densities of states are of both spins, and are converged to about 5%, except beside narrow peaks and in dips. Those at the Fermi level are averaged over about 0.1 eV, so beside a steep edge they take in its tail.", "The rest of the states lies in shells that aren't named, such as most elements' outer s, or in no orbital, as between the atoms. Most metals' empty p shells aren't projected on, so their neighbours' counts and shares take in part of that weight.", "These states are calculated without spin–orbit coupling, which would split Sb 5p."], "values": {"filled_shells": {"Nb 4d": {"electrons_per_atom": 4.2, "centre_eV": -2.56, "lower_mark_eV": -6.0, "upper_mark_eV": -0.8}, "B 2p": {"electrons_per_atom": 2.5, "centre_eV": -3.33, "lower_mark_eV": -5.9, "upper_mark_eV": -1.6}, "Sb 5s": {"electrons_per_atom": 1.3, "centre_eV": -11.12, "lower_mark_eV": -11.5, "upper_mark_eV": -8.0}, "Sb 5p": {"electrons_per_atom": 3.3, "centre_eV": -4.49, "lower_mark_eV": -5.8, "upper_mark_eV": -2.5}}, "states_at_the_fermi_level_per_eV_per_atom": 0.28, "mean_states_per_eV_per_atom_in_ranges_from_the_fermi_level": {"−1.5 to 0 eV": 0.53, "−0.3 to 0 eV": 0.23, "0 to 0.3 eV": 0.43, "0 to 1.5 eV": 0.55}, "shares_at_the_fermi_level_percent": {"Nb 4d": 89, "B 2p": 5, "Sb 5p": 1, "the rest": 5}, "states_at_the_fermi_level_per_eV_per_atom_of_its_element": {"Nb 4d": 0.4, "B 2p": 0.057, "Sb 5s": 0.01, "Sb 5p": 0.027}}, "structure": {"cell": {"a": 6.392, "c": 11.981}, "sites": [["Nb", "4c", 0, 0, 0], ["Nb", "16l", 0.1636, 0.6636, 0.1307], ["B", "8h", 0.378, 0.878, 0], ["Sb", "4a", 0, 0, 0.25]], "relaxed_in": "r²SCAN", "starting_structure": "a calculated one from the Alexandria database"}, "ground_state": {"method": "r²SCAN", "program": "our DFT code", "energy_above_hull_meV_per_atom": 52, "magnetic_order": "none"}, "notes_on_the_results": {"notes": ["Within 1.5 eV of the Fermi level the density of states, per eV and atom and averaged over about 0.1 eV, is highest (0.92) at −1.35 eV. It stays above half of that from −2.33 to −0.93 eV, which reaches beyond those 1.5 eV. Within 1.5 eV of the Fermi level it is lowest (0.22) at −0.10 eV."]}, "run_times": {"this_property": ["Our DFT code, r²SCAN single point with density of states (16 atoms, 7×7×7 k-mesh, 12×12×12 k-mesh for the density of states): 28 s on 16 vCPUs (AMD EPYC)."]}}